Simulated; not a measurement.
{"formula": "KScF4", "space_group": "C2/m", "property": "effective masses", "method": {"name": "r²SCAN without spin–orbit coupling or phonons, as the bare bands' conductivity masses, averaged over each edge's carriers at 300 K", "program": "The DFT code and BoltzTraP2 26.3.1"}, "notes": ["A carrier's mass is the harmonic mean over directions.", "The distance to the next band is the least at one k-point, among the states within 0.1 eV of the edge.", "Values are capped at 50 mₑ. A heavier mass is only rough, and the interpolation's noise can make it far too light.", "Coordinates of k are in the reciprocal axes of the conventional cell.", "The remaining notes are on the crystal's structure and ground state.", "The gap of a halide in r²SCAN is typically 25 to 35% too narrow, by our tests."], "caution": "Some of these results are doubtful; see the notes after them.", "values": {"electron_mass_mₑ": 4.2, "electron_masses_by_direction_mₑ": {"along b": 1.4, "at 2° from c": "over 50", "at 2° from the normal to the bc plane": "over 50"}, "electron_density_of_states_mass_mₑ": 7.5, "effective_density_of_conduction_states_at_300_K_per_cm3": 5.2e+20, "conduction_bottom_at": "Γ", "distance_to_the_next_conduction_band_eV": 0.25, "hole_mass_mₑ": 17, "hole_masses_by_direction_mₑ": {"along b": 9.8, "at 5° from a": 16, "at 5° from the normal to the ab plane": "over 50"}, "hole_density_of_states_mass_mₑ": 20, "effective_density_of_valence_states_at_300_K_per_cm3": 2.2e+21, "valence_top_at": "near k = (1, 0.46, 0)", "distance_to_the_next_valence_band_eV": 0.0}, "structure": {"cell": {"a": 15.524, "b": 4.08, "c": 13.325, "beta": 108.08}, "sites": [["K", "4i", 0.2446, 0, 0.1357], ["K", "4i", 0.3623, 0, 0.6357], ["Sc", "4i", 0.0268, 0, 0.8603], ["Sc", "4i", 0.1215, 0, 0.6144], ["F", "2a", 0, 0, 0], ["F", "2c", 0, 0, 0.5], ["F", "4i", 0.0449, 0, 0.7158], ["F", "4i", 0.1041, 0, 0.2175], ["F", "4i", 0.1606, 0, 0.929], ["F", "4i", 0.1794, 0, 0.504], ["F", "4i", 0.2344, 0, 0.7326], ["F", "4i", 0.3813, 0, 0.3815], ["F", "4i", 0.4715, 0, 0.1441]], "relaxed_in": "r²SCAN", "starting_structure": "a measured one from the Crystallography Open Database"}, "ground_state": {"method": "r²SCAN", "program": "dft", "energy_above_hull_meV_per_atom": 11, "magnetic_order": "none"}, "notes_on_the_results": {"notes": ["Electrons, whose edge lies at Γ: 1.41 mₑ along b, 730 at 2° from c and 44000 at 2° from the normal to the bc plane, with a harmonic mean of 4.21. Their density-of-states mass, with all bands and valleys, is 7.52 mₑ. At the edge's own wavevector, the next band lies 0.28 eV higher. Among the states within 0.1 eV of the edge, that vertical distance falls to about 0.25 eV.", "The valence band comes within 0.02 eV of its top at Γ too.", "Holes, whose edge lies at a point near k = (1, 0.46, 0): 9.83 mₑ along b, 15.6 at 5° from a and 94 at 5° from the normal to the ab plane, with a harmonic mean of 17.0. Their band comes within 0.02 eV of that edge at Γ, where the gap counts as direct. Their density-of-states mass, with all bands and valleys, is 19.7 mₑ. At the edge's own wavevector, the next band lies 0.03 eV lower. Among the states within 0.1 eV of the edge, that vertical distance falls to zero."], "on_the_method": {"known_error": "We have no test on bands as narrow as its electrons' and holes', whose masses depend strongly on the functional, and whose real carriers often hop as small polarons."}}, "run_times": {"this_property": ["r²SCAN single point with band energies, 4 runs (24 atoms, 36 k-points): from 7 s (bands at 50 k-points) to 32 s (bands at 320 k-points) on 16 vCPUs (AMD EPYC), summing to 96 s.", "r²SCAN single point with band energies (24 atoms, 36 k-points, bands at 1 k-point): 13 s on 4 vCPUs (AMD EPYC).", "BoltzTraP2, band interpolation and Boltzmann transport (24 atoms, 21 bands, 264 irreducible k-points): 6 s on 4 vCPUs (Intel Xeon).", "Together these used 27 vCPU-minutes."]}}